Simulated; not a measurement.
{"formula": "InNbO4", "space_group": "P2/c", "property": "a calculation that gave no result", "of": {"calculation": "a search for hops in a learned potential", "settings": {"ion": "In", "by": "vacancy"}}, "method": {"name": "a search for hops in a learned potential, for the crystal as relaxed in r²SCAN", "program": "UPET 0.3.1, and the DFT code"}, "notes": ["The remaining notes are on the crystal's structure and ground state.", "In a wide-gap oxide of Ti, V, Nb, Ta, Mo or W, the gap in r²SCAN is typically 0 to 15% below the measured edge of absorption, by our tests."], "structure": {"cell": {"a": 4.859, "b": 5.797, "c": 5.153, "beta": 91.02}, "sites": [["In", "2e", 0, 0.1812, 0.25], ["Nb", "2f", 0.5, 0.6783, 0.25], ["O", "4g", 0.2404, 0.1188, 0.5985], ["O", "4g", 0.2851, 0.3974, 0.0615]], "relaxed_in": "r²SCAN", "starting_structure": "a measured one from the Crystallography Open Database"}, "ground_state": {"method": "r²SCAN", "program": "dft", "energy_above_hull_meV_per_atom": 0, "magnetic_order": "none"}, "notes_on_the_results": {"notes": ["No barrier is given for In by vacancies in all three directions, since in the learned potential PET-MAD the defect relaxes in ways that differ by 1.27 eV on like sites. So DFT had no sound path to calculate. The search ran in the learned potential PET-MAD, in a supercell of 48 atoms that repeats every 9.1 Å, with the crystal's lattice held. The vacancy and its saddles were then relaxed again in a cell of 288 atoms (15.5 Å), whose energies are given. The potential has no notion of charge. Energies are counted from the vacancy's lowest form. The lowest hops are one of 3.32 Å in the bc plane, with its saddle at 0.05 eV (1.41 in the smaller cell); one of 4.86 Å along a, at 0.41 eV (3.74 in the smaller cell); one of 4.51 Å in the bc plane, at 0.59 eV (3.73 in the smaller cell). Of 7 candidate hops, 3 were followed to a saddle. As the potential relaxes them, without DFT, the hops that it followed to a saddle cross the crystal in all three directions at 0.59 eV, which fails a check and may be far off. That figure doesn't count as a value. Every barrier, place, length and energy here, but the perfect crystal's, comes from structures that the learned potential relaxed and DFT didn't. The potential's own figures are also in doubt, since the top of a hop that may decide the barrier changes from 1.41 to 0.05 eV between supercells of 48 and 288 atoms. So large a fall of the potential's barrier probably isn't an effect of the cell's size. In 16 of 18 such falls that we tested, the saddle had slid off as it was relaxed again in the larger cell. Within one search, any second potential only recalculates the energies, with no atom moved, and its figures aren't given here."]}, "run_times": {"this_calculation": ["The learned potential PET-MAD, relaxations and nudged elastic bands for a vacancy's hops (47 atoms, at least 3 paths, minima and saddles relaxed again with 287 atoms): 6.5 min on 16 vCPUs (AMD EPYC)."]}}